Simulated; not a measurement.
{"formula": "Sc5Sn3", "space_group": "P6_3/mcm", "property": "relaxed structure and ground state", "method": {"name": "LAK", "program": "VASP 6.6.1", "in_general": "The crystal is relaxed with density functional theory in VASP, a plane-wave PAW code, using LAK, a meta-GGA functional, with spin. DFT starts from a learned potential's guess (PET-MAD or PET-OMat) where that lies near the starting structure, and from the starting structure too where the guess goes far. A few collinear magnetic orders are tried wherever a moment survives, and the relaxation keeps the starting symmetry unless such an order lowers it. All this is at 0 K, for perfectly ordered crystals, without zero-point energy, spin–orbit coupling, a Hubbard U or long-range dispersion forces. VASP gives the energies, forces and stresses, and our own optimiser moves the atoms and the cell, with the stress corrected for the finite cutoff."}, "caution": "Some of these results are doubtful; see the notes after them.", "structure": {"cell": {"a": 8.521, "c": 6.128}, "sites": [["Sc", "4d", "1/3", "2/3", 0], ["Sc", "6g", 0.2362, 0, 0.25], ["Sn", "6g", 0.6051, 0, 0.25]], "relaxed_in": "LAK", "starting_structure": "a measured one from the Crystallography Open Database", "before_relaxation": {"space_group": "P6_3/mcm", "cell": {"a": 8.35, "c": 6.055}, "sites": [["Sc", "4d", "1/3", "2/3", 0], ["Sc", "6g", 0.2376, 0, 0.25], ["Sn", "6g", 0.6049, 0, 0.25]]}}, "values": {"volume_Å3_per_atom": 24.08, "density_g_per_cm3": 5.01, "formation_energy_eV_per_atom": -0.603, "band_gap_eV": 0.0, "magnetic_order": "none"}, "measured": ["Measured at an unlisted temperature: a = 8.350 Å and c = 6.055 Å (Derkach et al., Zeitschrift für Kristallographie - New Crystal Structures 212, 290, 1997; COD 8104090). The relaxed volume is 5.4% larger. In the measured cell, the relaxed fractional coordinates put every atom within 0.02 Å of its measured place."], "notes_on_the_results": {"notes": ["Relaxed Sc₅Sn₃: space group P6_3/mcm, 16 atoms in the primitive cell, 24.08 Å³ per atom, 5.01 g/cm³", "Neighbours: Sc1 has 6 Sn at 3.03 Å and 8 Sc (2 at 3.06 and 6 at 3.67 Å). Sc2 has 5 Sn (2 at 2.93, 1 at 3.14 and 2 at 3.35 Å) and 10 Sc (2 at 3.49 and 8 at 3.67 Å). Sn has 9 Sc at 2.93 to 3.35 Å and 2 Sn at 3.55 Å.", "Formation energy: −0.603 eV per atom, from hcp Sc (space group P6_3/mmc, ferromagnetic in LAK, unlike the real metal) and grey Sn (space group Fd-3m).", "Magnetism: no moments. No lower state came from starting with parallel spins.", "Band gap (LAK): none, so it is a metal. The density of states at the Fermi level, averaged over about 0.1 eV, is 0.63 per eV per atom.", "With the PAW file Sn_sv_GW, LAK's forces can be rough on this run's grid, so the atoms' positions and the cell may be slightly off."], "on_the_method": {"caveats": ["With the PAW file Sn_sv_GW, LAK's forces can be rough on this run's grid, so the atoms' positions and the cell may be slightly off."]}}, "run_times": {"this_calculation": ["VASP, LAK single point, 3 runs (16 atoms, light settings): from 12 min (80 k-points) to 31 min (80 k-points, spin-polarised) on 4 vCPUs (AMD EPYC), summing to 58 min.", "VASP, LAK single point (16 atoms, 175 k-points): 9.5 min on 16 vCPUs (AMD EPYC).", "The learned potential PET-OMat, finite-difference Hessian to precondition DFT's relaxation (16 atoms): 9 s on 4 vCPUs (AMD EPYC).", "VASP, LAK relaxation (16 atoms, 80 k-points, 4 steps): 13 min on 16 vCPUs (AMD EPYC).", "VASP, LAK single point with band energies (16 atoms, 175 k-points, bands at 64 k-points): 21 min on 16 vCPUs (AMD EPYC).", "Together these used 15 vCPU-hours."]}}